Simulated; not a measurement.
{"step": "Co(EtCp)2* → Co(cyclo[C(CHCH3)CHCHCHCH])(EtCp)* + H*", "covered_by": "Si*, 24 in the cell, or 16.1 a nm²", "abbreviations": {"EtCp": "ethylcyclopentadienyl, C7H9"}, "face": "CoSi₂(111)", "about": "Part of a network of reactions for the thermal atomic layer deposition of CoSi2 on itself. The slab was cut from the crystal at rev-vdW-DF2's lattice (a = 5.349 Å), and is 10.7 Å thick, with its lowest 50% of atoms held and Si outermost. In rev-vdW-DF2 it had the lowest surface energy of 18 endings of 9 low-index faces that aren't polar, each in its smallest cell, at chemical potentials midway between those of the film's equilibria with its two neighbouring solids. In rev-vdW-DF2's tests of this slab with Cl, CO and an adatom, a finer k-mesh than the energies' moved an energy of adsorption by up to 0.02 eV (1.6%), a wider cell (where the site was the same) by 0.01 eV (1.2%), and more held layers by 0.09 eV (7.5%), where the percentages are of those energies' mean size.", "method": "Plane-wave PAW DFT in our DFT code. rev-vdW-DF2 made the structures and vibrations, from starts that learned potentials proposed, and r²SCAN+rVV10, optB88-vdW and RPBE are single points on those structures. optB88-vdW is close kin to rev-vdW-DF2, so their agreement shows little. RPBE has no dispersion, so it binds large fragments too weakly, to the slab and to each other. A star marks what is adsorbed. Energies are electronic, with no zero-point energy unless they say so. PET-MAD ran with D3 dispersion. The slab is Co48Si96, with its lowest 72 atoms held, in a cell of 1.49 nm² by 35 Å, with a dipole correction. Its k-mesh is 2×2 shifted for structures and 3×3 shifted for energies, which are extrapolated from a Gaussian smearing of 0.2 eV. Each energy had a search for lower electronic states. rev-vdW-DF2's also tested for a magnet, and the other methods have spin only where it found one. In a bond or a structure the slab's atoms are marked (s) and the layer's (l), and z is from the slab's highest atom under the layer alone. Atoms count as bonded within 1.22 times the sum of their covalent radii plus 0.1 Å, and hollows of different stacking aren't told apart. Wavenumbers are with the slab held still, so by the reduced mass the stretch of a bond to one of its atoms is too low, by up to about half where that atom is much the lighter. The layer is held still too, so the stretch of a heavy atom's bond to one of its light atoms can be several times too low. The layer serves as the surface. Its atoms stay near their places in the lowest arrangement found in which all touch the slab, and none of the slab's moves by over about 1.8 Å. Each energy is taken against that layer alone. Whatever the equation names is added to the whole layer. Whether such a layer would form, or last at a process's temperature, isn't tested here. Each reactant and product is at its lowest found, in a cell of its own with the whole layer. But Co(EtCp)2* was sought by landing the free molecule, so a lower form may lie behind a barrier. A path may pass through such a form, and the values still count from the given one.", "the_layer_alone_in_rev-vdW-DF2": {"copies_by_their_bonds": {"Si to 1 Si": 12, "Si to 1 Co and 3 Si": 12}, "contacts_of_bonding_length_between_copies": {"Si–Si": 36}}, "search": "The learned potential PET-MAD began 18 scans and 40 guesses with the bonds half made, and refined the lowest. DFT tried 2 of its lowest paths, and a lower one may exist. Moves between sites are taken to be faster than the step.", "known_errors": ["Against 15 barriers of small molecules on Ru, Rh, Ir and NiAl, derived from measurements (three are those of functionals that match molecular beams, one of them RPBE), the mean absolute error was 0.41 eV (46% of the mean size) in rev-vdW-DF2, 0.50 (55%) in r²SCAN+rVV10, 0.35 (39%) in optB88-vdW and 0.16 (18%) in RPBE. On average rev-vdW-DF2 put the 7 from the gas 0.56 eV (77%) too low, the 5 splittings on the surface 0.29 eV (31%) too low and the 3 recombinations 0.28 eV (22%) too high. In rev-vdW-DF2, 29 differences between them of over 0.2 eV (0.87 on average) were 58% off, and 86% had the right sign. So rev-vdW-DF2 missed our pass mark (0.2 eV and 25%, with differences under 50% off and 85% right in sign). RPBE met it. Trends between faces are barely tested. No measured case had a halogen, a precursor or a large ligand, or was on Mo or a silicide.", "In all 26 whole reactions that were checked against tabulated enthalpies (of metal halides, carbonyls and RuO₄), all four methods put the way from the gaseous precursor to the film too far uphill, by a mean 1.6 to 1.9 eV a molecule (47% to 57% of the mean size). Their spread doesn't show this error, and how it's shared among the steps is unknown.", "That check is of clean faces. Among spectators only two values were checked, water's binding among O on Ru and CO's barrier to burning among O on Rh (with 0.44 of a layer, against the measured 0.5), and the mean absolute error was 0.18 eV (20% of the mean size) in rev-vdW-DF2, 0.33 (37%) in r²SCAN+rVV10, 0.18 (21%) in optB88-vdW and 0.27 (30%) in RPBE. These are too few for a pass.", "A lower arrangement may exist. A fragment that is no step's reactant has seldom had such a start.", "Of 161 random states and tops on covered faces, a search twice as long from another seed found one lower by over 0.1 eV for 29 (18%), by 1.12 eV at most, and only a higher one for 25. It found one for 1 of the 2 that had none.", "In 14 random cases with no spin in the narrower cells, VASP's r²SCAN+rVV10 gave the saddles' heights over their two ends within 0.008 eV of this program's on average (1.0% of their mean size), and 0.04 eV at worst."], "outcome": "The top is a saddle that was converged on DFT's forces, with a negative curvature along its mode. DFT relaxations from its two sides gave the structures before and after it. Those could stop at 0.05 eV/Å, so either may be a shelf and no true minimum.", "top_above_the_reactants_eV": {"covered": {"rev-vdW-DF2": 1.27, "r²SCAN+rVV10": 1.19, "optB88-vdW": 1.24, "RPBE": 1.31, "range": "0.12 eV, 10% of their mean size (0.08 eV without RPBE)"}, "clean": {"rev-vdW-DF2": 1.3, "r²SCAN+rVV10": 1.34, "optB88-vdW": 1.38, "RPBE": 1.59}}, "top_above_the_free_molecule_eV": {"covered": {"rev-vdW-DF2": -0.47, "r²SCAN+rVV10": -0.57, "optB88-vdW": -0.61, "RPBE": 0.91, "range": "1.52 eV, 238% of their mean size (0.14 eV without RPBE)", "signs": "differ, but only by RPBE's"}, "clean": {"rev-vdW-DF2": -0.55, "r²SCAN+rVV10": -0.62, "optB88-vdW": -0.57, "RPBE": 1.03}}, "rise_of_the_top_from_the_clean_face_eV": {"rev-vdW-DF2": 0.08, "r²SCAN+rVV10": 0.05, "optB88-vdW": -0.04, "RPBE": -0.11, "range": "0.19 eV, of values near zero (0.12 eV without RPBE)", "signs": "differ"}, "rates": {"about": "By transition-state theory, at kT/h over the highest in free energy of the top and the two sides, with no tunnelling, diffusion or count of equivalent paths. Where two fragments meet, a constant is per site, and is to be multiplied by both coverages. The adsorbate's atoms vibrate harmonically on a rigid slab, with imaginary modes and those under 50 cm⁻¹ raised to that, which understates the entropy of what is loosely bound. They leave out the layer's own vibrations and the entropy of its arrangements. The products apart have no energy here, so no rise to them is counted.", "°C": [200, 300, 400], "forward": {"rev-vdW-DF2_zero_point_change_to_the_top_eV": -0.2, "rev-vdW-DF2_prefactor_over_the_top_at_300_°C_per_s": "4.9e+12", "log10_rate_constant_per_s": {"rev-vdW-DF2": [1.1, 3.2, 4.7], "r²SCAN+rVV10": [2.1, 4.0, 5.3], "optB88-vdW": [1.5, 3.5, 4.9], "RPBE": [0.8, 2.9, 4.4], "range": [1.3, 1.1, 0.9], "range_without_RPBE": [1.0, 0.8, 0.6]}}, "from_the_gas": {"about": "Of an ideal gas that is trapped at every collision, and then either leaves or takes this step, on 15 sites a nm².", "collisions_per_site_and_s_at_10_Pa": [5200.0, 4700.0, 4300.0], "log10_chance_per_collision": {"rev-vdW-DF2": [-1.1, -2.0, -2.6], "r²SCAN+rVV10": [-0.3, -1.2, -1.9], "optB88-vdW": [-0.1, -0.8, -1.6], "RPBE": [-15.8, -14.2, -13.0], "range": [15.7, 13.4, 11.4], "range_without_RPBE": [1.0, 1.2, 1.0]}}}, "in_rev-vdW-DF2": {"apart": {"Co(EtCp)2*": "C to 1 Si", "Co(cyclo[C(CHCH3)CHCHCHCH])(EtCp)*": "C to 1 Si (×2)"}, "along_the_path": {"before": {"eV_against_the_top_on_the_structures_mesh": -1.26, "parting_C6–H7_Å": 1.11, "bonded": "C to 1 Si"}, "top": {"eV_against_the_top_on_the_structures_mesh": 0.0, "parting_C6–H7_Å": 1.93, "bonded": "H to 1 Si; C to 1 Si"}, "after": {"eV_against_the_top_on_the_structures_mesh": -0.04, "parting_C6–H7_Å": 2.73, "bonded": "H to 1 Si; C to 1 Si"}}, "at_the_top": {"bonds_to_the_slab_Å": {"H7–Si(l)": [1.56], "C14–Si(l)": [2.0]}, "own_bonds_Å": {"C2–C6": 1.49, "Co1–C9": 2.04, "C6–C9": 1.41, "Co1–C10": 2.0, "C9–C10": 1.45, "Co1–C12": 2.04, "C10–C12": 1.42, "C12–C14": 1.5, "Co1–C16": 2.0, "C9–C16": 1.45, "C14–C16": 1.5, "C18–C22": 1.53, "Co1–C25": 2.06, "C22–C25": 1.5, "Co1–C26": 2.04, "C25–C26": 1.44, "Co1–C28": 2.1, "C26–C28": 1.43, "Co1–C30": 2.1, "C28–C30": 1.42, "Co1–C32": 2.04, "C25–C32": 1.44, "C30–C32": 1.44}, "bader_charge_e": -0.73, "bader_charges_e": {"Co1": 0.67, "C2": 0.03, "C6": -0.02, "C9": -0.08, "C10": -0.12, "C12": -0.11, "C14": -0.48, "C16": -0.14, "C18": 0.03, "C22": 0.07, "C25": -0.09, "C26": -0.12, "C28": -0.1, "C30": -0.1, "C32": -0.12}, "work_function_eV": {"the_layer_alone": 5.13, "with_it": 3.94}, "moment_of_the_cell_μB": 0.76, "wavenumbers_cm-1": "176i 36 38 46 61 62 90 105 114 121 127 144 188 202 220 228 261 320 351 372 389 412 435 474 480 539 566 574 587 615 618 655 664 716 762 766 781 804 817 830 841 859 866 876 893 905 933 956 965 970 1008 1009 1033 1038 1042 1053 1060 1075 1091 1168 1189 1190 1216 1222 1246 1295 1301 1336 1338 1351 1362 1374 1379 1380 1408 1423 1425 1441 1443 1453 1461 1517 2886 2905 2933 2941 2951 2952 3002 3002 3011 3054 3096 3097 3121 3123 3131 3141 3151", "structure_Å": "Co1 0.00 0.00 6.91; C2 -3.88 0.01 6.01; H3 -3.91 -0.46 7.01; H4 -4.86 0.48 5.85; H5 -3.77 -0.80 5.27; C6 -2.77 1.00 5.91; H7 -3.13 1.61 4.12; H8 -2.94 2.00 6.32; C9 -1.44 0.65 5.61; C10 -0.29 1.53 5.67; H11 -0.31 2.58 5.97; C12 0.85 0.79 5.24; H13 1.86 1.20 5.18; C14 0.41 -0.46 4.53; H15 1.11 -1.30 4.62; C16 -0.90 -0.65 5.25; H17 -1.50 -1.56 5.17; C18 1.42 -3.56 6.55; H19 0.88 -4.16 7.30; H20 0.70 -3.24 5.79; H21 2.15 -4.22 6.05; C22 2.13 -2.37 7.20; H23 2.84 -2.74 7.96; H24 2.76 -1.85 6.45; C25 1.22 -1.37 7.84; C26 1.57 -0.03 8.22; H27 2.53 0.45 8.02; C28 0.46 0.59 8.88; H29 0.42 1.61 9.26; C30 -0.61 -0.35 8.89; H31 -1.61 -0.18 9.28; C32 -0.15 -1.54 8.23; H33 -0.75 -2.44 8.06; Si(l) -3.10 1.65 2.56; Si(l) 0.23 -0.26 2.55"}}, "notes": ["Co(EtCp)2* is bound differently on the clean face (no bond to the slab), so the two faces' values are of unlike states.", "Co(EtCp)2* is taken as it lands from the gas, with no full bond from its Co to the slab. A form with one may be much lower, and may be the one in which it lands on another face."], "doubts": ["Some of these results are doubtful; see the notes after them."], "notes_on_the_results": {"doubts": ["Co(EtCp)2* on the clean face has no bond to the surface, but a Bader charge of +0.62 e in rev-vdW-DF2. The energy of such a transfer of charge depends on the cell's area, and these functionals tend to overstate it."]}, "run_times": ["a search for a fragment's layers with the learned potential PET-MAD (179 atoms): 16,302 s on 16 vCPUs (Intel Xeon).", "anneals by molecular dynamics, and relaxations with a learned potential, and not DFT (168 atoms): 153 s on one shared H100.", "relaxations with a learned potential, and not DFT (168 atoms): 1 s on one shared H100.", "rev-vdW-DF2 relaxation of a slab in our DFT code, 2 runs (168 atoms): 102 to 139 s each on 16 vCPUs (AMD EPYC).", "rev-vdW-DF2 single point on a slab in our DFT code, with a search for lower electronic states, 2 runs (168 atoms): 65 to 819 s each on 16 vCPUs (AMD EPYC).", "a search for a fragment's poses with the learned potential PET-MAD (201 atoms): 2,497 s on 16 vCPUs (AMD EPYC).", "a search for a step's saddles with the learned potential PET-MAD (201 atoms): 4,585 s on 16 vCPUs (AMD EPYC).", "rev-vdW-DF2 search for a saddle and its ends in our DFT code, with the learned potential PET-MAD choosing the steps (201 atoms): 13,717 s on 16 vCPUs (Intel Xeon).", "a run of our DFT code that needed more memory (168 atoms): 401 s on 16 vCPUs (AMD EPYC).", "rev-vdW-DF2 single point on a slab in our DFT code, with a search for lower electronic states, 2 runs (168 to 201 atoms): 409 to 777 s each on 32 vCPUs (AMD EPYC, Intel Xeon).", "r²SCAN+rVV10 single point on a slab in our DFT code, with a search for lower electronic states (168 atoms): 782 s on 16 vCPUs (Intel Xeon).", "optB88-vdW single point on a slab in our DFT code, with a search for lower electronic states (168 atoms): 261 s on 16 vCPUs (Intel Xeon).", "RPBE single point on a slab in our DFT code, with a search for lower electronic states (168 atoms): 243 s on 16 vCPUs (Intel Xeon).", "r²SCAN+rVV10 single point on a slab in our DFT code, with a search for lower electronic states (201 atoms): 626 s on 32 vCPUs (AMD EPYC).", "optB88-vdW single point on a slab in our DFT code, with a search for lower electronic states (201 atoms): 1,052 s on 32 vCPUs (Intel Xeon).", "RPBE single point on a slab in our DFT code, with a search for lower electronic states (201 atoms): 598 s on 32 vCPUs (Intel Xeon).", "rev-vdW-DF2 force constants of an adsorbate by finite differences in our DFT code, 6 runs (201 atoms): 3,518 to 4,873 s each on 16 vCPUs (Intel Xeon)."]}